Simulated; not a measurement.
{"formula": "La3Fe4Al2", "space_group": "C2/m", "property": "orbital make-up of the electronic states", "method": {"name": "r²SCAN, with Löwdin's projections of the states", "program": "our DFT code", "known_error": "In our tests on 61 crystals, our DFT code and VASP agreed within 0.05 eV on a centre and 1 point on a share nine times in ten, but another choice of orbitals often changes a share by 10 to 60% of itself, and typically moves a centre by 0.1 eV, or by 0.3 for an early metal's d and 0.7 for a metal's p."}, "notes": ["Our DFT code projects the states on free atoms' orbitals, made orthogonal by Löwdin's method, and our own script averages over energy, so counts and shares are approximate.", "A shell's centre is the mean energy of the middle 80% of its filled states, over all its element's atoms, and its marks are the means around their 10% and 90% points. Its count includes its share of the bonds, so a formally empty shell has one too.", "Energies are from the Fermi level, and states are counted down to −12 eV, or −17 for La 5d and Al 3p. A shell may have gaps between its marks, so its centre is a mean and needn't be a level. Weight in a distant band can pull a mark far out, and the centre too.", "Densities of states are of both spins, and are converged to about 5%, except beside narrow peaks and in dips. Those at the Fermi level are averaged over about 0.1 eV, so beside a steep edge they take in its tail.", "The rest of the states lies in shells that aren't named, such as most elements' outer s, or in no orbital, as between the atoms. Most metals' empty p shells aren't projected on, so their neighbours' counts and shares take in part of that weight.", "The d shell of La is wide enough to take in part of the neighbours' states, so its weight in the filled states and at the Fermi level can be too high.", "The f shell of La is empty in the free atom, so its count is mixed in from other states, and its weight in the filled states and at the Fermi level depends much on the projection.", "The remaining notes are on the crystal's structure and ground state.", "r²SCAN puts the magnetic metals Cr, Fe and Co too low in energy beside many of their compounds, so one that has been made can seem unstable, most of all where that element is among its competing phases.", "r²SCAN can give a metal moments that are too large, or that the real one lacks, and can choose the wrong order."], "caution": "The crystal's structure or ground state is in some doubt; see the notes after the results.", "structure": {"cell": {"a": 10.818, "b": 4.387, "c": 8.428, "beta": 101.41}, "sites": [["La", "2a", 0, 0, 0], ["La", "4i", 0.3754, 0, 0.6216], ["Fe", "4i", 0.0859, 0, 0.6454], ["Fe", "4i", 0.2408, 0, 0.9162], ["Al", "4i", 0.3245, 0, 0.2182]], "relaxed_in": "r²SCAN", "starting_structure": "a calculated one from the Open Quantum Materials Database"}, "values": {"filled_shells": {"La 5d": {"electrons_per_atom": 2.3, "centre_eV": -1.76, "lower_mark_eV": -4.6, "upper_mark_eV": -0.3}, "La 4f": {"electrons_per_atom": 0.2, "centre_eV": -1.26, "lower_mark_eV": -3.3, "upper_mark_eV": -0.2}, "Fe 3d": {"electrons_per_atom": 6.7, "centre_eV": -2.4, "lower_mark_eV": -3.7, "upper_mark_eV": -0.6}, "Al 3p": {"electrons_per_atom": 2.5, "centre_eV": -2.23, "lower_mark_eV": -4.4, "upper_mark_eV": -0.5}}, "states_at_the_fermi_level_per_eV_per_atom": 0.68, "mean_states_per_eV_per_atom_in_ranges_from_the_fermi_level": {"−1.5 to 0 eV": 1.07, "−0.3 to 0 eV": 0.77, "0 to 0.3 eV": 0.79, "0 to 1.5 eV": 1.07}, "shares_at_the_fermi_level_percent": {"Fe 3d": 46, "La 5d": 30, "Al 3p": 10, "La 4f": 4, "the rest": 11}, "states_at_the_fermi_level_per_eV_per_atom_of_its_element": {"La 5d": 0.61, "La 4f": 0.073, "Fe 3d": 0.7, "Al 3p": 0.32}}, "ground_state": {"method": "r²SCAN", "program": "our DFT code", "energy_above_hull_meV_per_atom": 194, "magnetic_order": "antiferromagnetic"}, "notes_on_the_results": {"notes": ["Within 1.5 eV of the Fermi level the density of states, per eV and atom and averaged over about 0.1 eV, is highest (1.47) at the upper end of that range. Within 1.5 eV of the Fermi level it is lowest (0.68) at the Fermi level.", "The remaining notes are on the crystal's structure and ground state.", "In its magnetic order, a distortion strains the crystal by up to 0.8% and shifts atoms by up to 0.04 Å, which is averaged out in the structure that is given."]}, "run_times": {"this_property": ["Our DFT code, r²SCAN single point with density of states (18 atoms, 175 k-points, 768-point k-mesh for the density of states, spin-polarised): 14 min on 16 vCPUs (Intel Xeon)."]}}